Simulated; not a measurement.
{"formula": "Cs2TiTeS2", "space_group": "Cmcm", "property": "band gap", "method": {"name": "HSE06, without phonons or spin–orbit coupling, but for the values that name the coupling", "program": "dft", "known_error": "In our tests on 150 semiconductors to which it gave 1 to 4 eV, HSE06 missed the measured gap by 0.3 eV on average, and was up to about 1 eV too narrow in ionic ones."}, "notes": ["The change that spin–orbit coupling makes to the gap is from HSE06 made self-consistent with it.", "Coordinates of k are in the reciprocal axes of the conventional cell."], "structure": {"cell": {"a": 12.417, "b": 9.73, "c": 6.61}, "sites": [["Cs", "8g", 0.1665, 0.1804, 0.25], ["Ti", "4c", 0, 0.5656, 0.25], ["Te", "4c", 0, 0.8337, 0.25], ["S", "8e", 0.3708, 0, 0]], "relaxed_in": "r²SCAN+rVV10", "starting_structure": "a calculated one, made by putting other elements into a structure from the Materials Project or the Crystallography Open Database and relaxing it with the learned potential PET-OMat"}, "values": {"band_gap_eV": 1.81, "gap_type": "indirect, but nearly direct", "valence_top_at": "Γ", "conduction_bottom_at": "zone-boundary point k = (1, 0, 0)", "least_direct_gap_eV": 1.83, "least_direct_gap_at": "Γ", "band_gap_with_spin_orbit_eV": 1.77, "least_direct_gap_with_spin_orbit_eV": 1.79}, "ground_state": {"method": "r²SCAN+rVV10", "program": "dft", "energy_above_hull_meV_per_atom": 0, "band_gap_eV": 1.25, "band_gap_with_spin_orbit_eV": 1.21, "magnetic_order": "none"}, "run_times": {"this_property": ["HSE06 single point with band energies, 2 runs (12 atoms): 11 s (3×3×3 k-mesh, bands at 1 k-point) and 14 s (36 k-points, bands at 6 k-points) on 16 vCPUs (AMD EPYC).", "HSE06+SOC single point with band energies (12 atoms, 3×3×3 k-mesh, bands at 1 k-point): 91 s on 32 vCPUs (Intel Xeon).", "Together these used 55 vCPU-minutes."]}}